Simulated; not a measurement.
{"material": "A free film of antipolar orthorhombic (Pbca) ZrO2 with (210) faces, 3 layers of cations thick, at its crystal's own lattice, bare", "series": ["A free film of antipolar orthorhombic (Pbca) ZrO2 with (210) faces, at its crystal's own lattice, bare. What changes is the thickness.", "A free film of ZrO2 with faces that come from the fluorite cube's {110}, 3 layers of cations thick, at its crystal's own lattice, bare. What changes is the phase and its face."], "method": "Plane-wave PAW DFT in VASP 6.6.1, with static nuclei and a 600 eV cutoff, on a neutral periodic film of Zr12O24 with 14 Å of vacuum and a dipole correction. It was cut from the crystal's r²SCAN+rVV10 structure (indexed on a cell of 10.068, 5.263 and 5.085 Å at 90.0°, 90.0° and 90.0°), with a face of 5.085 × 14.566 Å at 90.0°. Energies are on a 2×1 k-mesh that is shifted off Γ. Levels are on a 2×2 one with Γ, which can miss a band's edge, and so are HSE06's energies, as differences from r²SCAN+rVV10's. One-shot HSE06 is HSE06's energy and levels on r²SCAN+rVV10's orbitals, without self-consistency. There is no vibrational energy, substrate or electrode. The learned potential PET-MAD, with an electrostatic term of ours, relaxed 2316 arrangements of a face on 5 cuts of the crystal, with the inside held, and then 101 whole films. It also relaxed 10 starts made from the forms that like films take at another thickness or strain, in a smaller cell or in a like compound. With steps from PET-MAD, r²SCAN+rVV10 relaxed 7 structures, and this is the lowest that keeps the phase. The others ended +0.03, -0.28, -2.42, -2.88, -3.51 and -3.53 eV from it. No larger cell was searched, and no other phase unless this film or a like one fell into it. Every atom was free, with no symmetry. The other functionals' values are single points on that structure and on its crystal's. By our own marks, a film keeps its phase if at most a twentieth of its middle layers' bonds break, as few are new, and as vectors they lie within 0.35 Å of the crystal's on average. A bond that moves by over 1.2 Å counts as broken.", "known_errors": ["r²SCAN+rVV10's bare surface energies, as means over Wulff shapes, against 17 measured on oxides, nearly all by calorimetry on powders: 28% off on average (our mark is 25%), and 7 are too large in size; the changes between them are 79% off (mark 50%), and 37 of 49 go the right way. This missed our marks. The measurements disagree too: monoclinic ZrO2 has 3.45 J/m² by its heat of solution (Radha et al., 2009), and 1.93 by that of adsorbing water (Drazin and Castro, 2015).", "r²SCAN+rVV10's shifts of the outer atoms, against 18 from diffraction on TiO2, Al2O3, MgO and ZnO: 64% off on average (our mark is 40%), and 12 are too large in size; 16 of 18 have the right sign. This missed our marks.", "The crystals' ionisation energies in HSE06, one-shot or self-consistent, against 9 from photoemission on oxides and GaN: 7% off on average (our mark is 10%), and 3 are too large in size; the changes between them are 71% off (mark 50%), and 24 of 27 go the right way. This missed our marks.", "A search with twice the effort, from another seed, found a lower form, by over 0.02 J/m², in 0 of 40 bare films that keep their phase. The largest gain was 0.00 J/m², or 0% of their mean surface energy.", "The records give the forms so found, but a film with no such start may have missed as much.", "In PBEsol, Quantum ESPRESSO's energies for each area differ from VASP's by 1.1% on average, in 82 of our bare films.", "On average over the 319 of our bare ZrO2 films that had both, one-shot HSE06 differs from self-consistent HSE06 by 0.2% in the energy for each area, +0.05 eV (+0.6%) in the ionisation energy and +0.12 eV (+2.4%) in the gap."], "doubts": ["Some of these results are doubtful; see the notes after them."], "thickness_at_the_crystal's_density_nm": 0.55, "r²SCAN+rVV10_phase": "Of the 34 bonds that its middle has as cut, it has broken 0, and it has made 0 new. As vectors they lie 0.31 Å from the crystal's. The coordination there is 6.2. So it keeps its phase. It is only metastable, as another film that was found lies 3.53 eV a cell (295 meV per cation) lower in r²SCAN+rVV10, at the same lattice. Of the 34 bonds that that one's middle has as cut, it has broken 5, and it has made 2 new. As vectors they lie 0.77 Å from the crystal's. The coordination there is 5.5. So it has left its phase, as it was cut. Of the compound's crystals that we calculated, each turned and strained to fit, the nearest to its middle is cubic P-43m (the rhombohedral R3m phase before any strain), with the atoms a root-mean-square 0.51 Å off, and the next is cubic (Fm-3m), at 0.52 Å. That is no close fit.", "energies": {"about": "The film's energy over that of its crystal, for the area of its two faces, so it's their mean.", "surface_energy_J_per_m2": {"r²SCAN+rVV10": 2.047, "r²SCAN": 1.814, "PBEsol": 1.705, "LDA": 1.952, "one-shot HSE06": 1.688, "HSE06": 1.686, "spread_as_percent_of_the_main_value": 18}, "the_compound's_usual_phase": "monoclinic (P2₁/c)", "the_film's_energy_over_that_phase's_crystal_meV_per_cation": {"r²SCAN+rVV10": 1598.2, "r²SCAN": 1437.8, "PBEsol": 1355.0, "LDA": 1530.5, "one-shot HSE06": 1354.9, "HSE06": 1354.1}, "its_own_crystal's_part_of_that_meV_per_cation": {"r²SCAN+rVV10": 21.0, "r²SCAN": 39.8, "PBEsol": 41.0, "LDA": 26.4, "one-shot HSE06": 54.5, "HSE06": 55.1}}, "r²SCAN+rVV10_stress": {"about": "The film's stress beyond its crystal's, as the mean of its two faces. It's positive where a face would shrink, and x is along the cell's first axis.", "surface_stress_N_per_m": {"xx": -1.55, "yy": 2.87, "xy": -0.08}}, "levels_eV": {"the_top's_vacuum_over_the_bottom's": {"r²SCAN+rVV10": -0.26, "r²SCAN": -0.26, "PBEsol": -0.24, "LDA": -0.23, "HSE06": -0.27}, "about_the_edges": "Against the vacuum beside each face. The film's own edges are its last filled and first empty levels, wherever in the film they lie. The crystal's edges are those of the bulk, placed by the mean potential at the middle layers' cations, so they leave out surface states and confinement.", "the_film's_own_edges": {"r²SCAN+rVV10": {"top": {"ionisation_energy": 5.43, "electron_affinity": 1.89}, "bottom": {"ionisation_energy": 5.68, "electron_affinity": 2.15}, "gap": 3.53}, "one-shot HSE06": {"top": {"ionisation_energy": 6.19, "electron_affinity": 1.52}, "bottom": {"ionisation_energy": 6.44, "electron_affinity": 1.78}, "gap": 4.67}, "HSE06": {"top": {"ionisation_energy": 6.12, "electron_affinity": 1.6}, "bottom": {"ionisation_energy": 6.39, "electron_affinity": 1.86}, "gap": 4.53}}, "the_crystal's_edges": {"r²SCAN+rVV10": {"top": {"ionisation_energy": 6.01, "electron_affinity": 1.65}, "bottom": {"ionisation_energy": 6.26, "electron_affinity": 1.91}, "gap": 4.36}, "one-shot HSE06": {"top": {"ionisation_energy": 6.76, "electron_affinity": 1.19}, "bottom": {"ionisation_energy": 7.02, "electron_affinity": 1.45}, "gap": 5.57}, "HSE06": {"top": {"ionisation_energy": 6.69, "electron_affinity": 1.22}, "bottom": {"ionisation_energy": 6.96, "electron_affinity": 1.48}, "gap": 5.48}}}, "r²SCAN+rVV10_structure": {"about": "Coordinations are Hoppe's effective ones, with their weighted bond lengths. An anion's charge is Bader's, with its hydrogens'. A face's anions are those down to 1.2 Å under its outer layer of cations.", "space_group_within_0.05_A": "P1", "its_cut_leaves_two_like_faces": false, "the_crystal": {"coordination": 6.8, "bond_A": 2.151, "bader_charge_e": 2.68, "anions": ["8 O on 3 cations at 2.12 Å, -1.34 e", "8 O on 4 cations at 2.19 Å, -1.35 e"]}, "layers_of_cations_from_the_top": {"coordination": [5.2, 6.2, 4.4], "bond_A": [2.071, 2.129, 2.04], "bader_charge_e": [2.59, 2.63, 2.59]}, "spacings_between_them_A": [1.316, 2.198], "their_changes_from_the_crystal's_percent": [-16.2, 6.3], "each_face's_anions_and_any_foreign_ones_inside": {"top": ["2 O on 2 cations at 2.01 Å, -1.25 e", "8 O on 3 cations at 2.12 Å, -1.32 e"], "bottom": ["6 O on 2 cations at 2.02 Å, -1.27 e", "2 O on 3 cations at 2.18 Å, -1.33 e"]}, "cell_A": [[5.085, 0.0, 0.0], [0.0, 14.566, 0.0], [0.0, 0.0, 19.1]], "fractional_positions": {"O": "0.0856 0.3256 0.6332; 0.9904 0.1252 0.6296; 0.5101 0.1453 0.6193; 0.4937 0.6313 0.6162; 0.9720 0.6492 0.6132; 0.3839 0.8219 0.6112; 0.6063 0.3944 0.5983; 0.8889 0.8914 0.5916; 0.3809 0.9944 0.5653; 0.1231 0.4994 0.5606; 0.9951 0.2385 0.5196; 0.8902 0.0512 0.5121; 0.5108 0.2601 0.5112; 0.9910 0.7531 0.5030; 0.6404 0.5552 0.5020; 0.4944 0.7473 0.4995; 0.0816 0.3706 0.4456; 0.3838 0.0839 0.4440; 0.4955 0.9003 0.4333; 0.2175 0.5856 0.4281; 0.9801 0.9052 0.4204; 0.6080 0.4091 0.3870; 0.8210 0.1626 0.3852; 0.6991 0.6732 0.3668", "Zr": "0.7458 0.0219 0.6067; 0.7693 0.2524 0.6051; 0.7501 0.5272 0.5982; 0.7176 0.7590 0.5926; 0.2412 0.3654 0.5424; 0.2568 0.1300 0.5362; 0.2386 0.6331 0.5306; 0.2419 0.8757 0.5179; 0.7786 0.2919 0.4263; 0.7454 0.7910 0.4208; 0.7287 0.0336 0.4193; 0.5666 0.5473 0.4005"}}, "notes_on_the_results": {"doubts": ["Any faces with which it leaves its phase are passed over, so its faces needn't be those that it has at other thicknesses.", "It has flat faces, but the like films of HfO2 and Hf0.5Zr0.5O2 have grooved ones, with which this one fails our marks.", "No barrier towards the lower film was calculated, so this one may only rest on a shoulder on the way there."]}, "run_times": ["a crystal's r²SCAN+rVV10 relaxation in VASP, with steps from PET-MAD, 10 runs (12 to 24 atoms): 274 to 1,537 s each on 16 vCPUs (AMD EPYC, Intel Xeon).", "a search of the faces with the learned potential PET-MAD, 6 runs (36 atoms): 221 to 654 s each on 16 vCPUs (AMD EPYC, Intel Xeon).", "a film's r²SCAN+rVV10 relaxation in VASP, with steps from PET-MAD, 8 runs (36 atoms): 536 to 2,114 s each on 16 vCPUs (AMD EPYC, Intel Xeon).", "relaxations with the learned potential PET-MAD, 3 runs (36 atoms): 24 to 78 s each on 8 vCPUs (AMD EPYC, Intel Xeon).", "a film's single points in VASP, in r²SCAN+rVV10, r²SCAN, PBEsol and the LDA, with Bader's charges by critic2 (36 atoms): 889 s on 16 vCPUs (Intel Xeon).", "a film's one-shot HSE06 single point in VASP, after one in r²SCAN+rVV10 (36 atoms): 694 s on 16 vCPUs (AMD EPYC).", "a film's HSE06 single point in VASP, after one in r²SCAN+rVV10 (36 atoms): 2,773 s on 32 vCPUs (Intel Xeon).", "a crystal's single points in VASP, in r²SCAN+rVV10, r²SCAN, PBEsol and the LDA, with Bader's charges by critic2, 3 runs (12 to 24 atoms): 179 to 523 s each on 16 vCPUs (AMD EPYC).", "a crystal's one-shot HSE06 single point in VASP, after one in r²SCAN+rVV10, 2 runs (24 atoms): 330 to 852 s each on 16 vCPUs (AMD EPYC).", "a crystal's HSE06 single point in VASP, after one in r²SCAN+rVV10, 3 runs (12 to 24 atoms): 1,148 to 12,525 s each on 32 vCPUs (AMD EPYC).", "a crystal's one-shot HSE06 single point in VASP, after one in r²SCAN+rVV10 (12 atoms): 197 s on 8 vCPUs (AMD EPYC).", "a crystal's r²SCAN+rVV10 relaxation in VASP, with steps from PET-MAD, 2 runs (12 atoms): 330 to 446 s each on 8 vCPUs (Intel Xeon)."]}